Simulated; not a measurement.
{"formula": "Ni3Co3Te8", "space_group": "R-3m", "property": "plasma frequency and Fermi velocity", "method": {"name": "r²SCAN", "program": "The DFT code and BoltzTraP2 26.3.1", "known_error": "In our tests on 28 metals, its plasma frequencies missed the measured ones by 13% in the median and were mostly too high, most of all in the magnets Fe and FeSn, at 1.7 and 2.6 times the measured."}, "notes": ["BoltzTraP2 interpolated the bands from 85 irreducible k-points. The sums over the Fermi surface are at 300 K, without spin–orbit coupling. The plasma frequency is Drude's, unscreened. All electrons are taken to have one mean free path λ, which isn't calculated. Correlations that make electrons heavier are left out."], "values": {"plasma_frequency_eV": 3.01, "rms_fermi_velocity_1e5_m_per_s": 4.13, "resistivity_times_mean_free_path_1e-16_ohm_m2": 24.6, "lowest_plasma_frequency_eV": 2.9, "highest_plasma_frequency_eV": 3.21, "resistivity_times_mean_free_path_along_best_axis_1e-16_ohm_m2": 21.7, "resistivity_times_mean_free_path_along_worst_axis_1e-16_ohm_m2": 26.3}, "structure": {"cell": {"a": 7.455, "c": 18.432}, "sites": [["Ni", "3a", 0, 0, 0], ["Ni", "6c", 0, 0, 0.3744], ["Co", "9d", 0.5, 0, 0.5], ["Te", "6c", 0, 0, 0.2409], ["Te", "18h", 0.1556, 0.8444, 0.0877]], "relaxed_in": "r²SCAN", "starting_structure": "a calculated one from the Alexandria database"}, "ground_state": {"method": "r²SCAN", "program": "dft", "energy_above_hull_meV_per_atom": 0, "magnetic_order": "none"}, "notes_on_the_results": {"notes": ["The plasma frequency is 2.90 eV in the ab plane and 3.21 along c, with a root mean square of 3.01. On their own k-mesh, these sums have 0.43 states per eV and atom at the Fermi level.", "The resistivity times λ is 26.3 × 10⁻¹⁶ Ω m² in the ab plane and 21.7 along c, with a harmonic mean of 24.6."]}, "run_times": {"this_property": ["r²SCAN single point with band energies, 3 runs (14 atoms, 196 k-points): from 9 s (bands at 85 k-points) to 35 s (bands at 320 k-points) on 16 vCPUs (AMD EPYC), summing to 55 s.", "BoltzTraP2, band interpolation and Boltzmann transport, 2 runs (14 atoms): 3 s (5 bands, 40 irreducible k-points) and 4 s (6 bands, 85 irreducible k-points) on 4 vCPUs (Intel Xeon).", "Together these used 15 vCPU-minutes."]}}